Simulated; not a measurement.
{"formula": "La6Ge3S14", "space_group": "P3", "property": "relaxed structure and formation energy", "method": {"name": "r²SCAN", "program": "dft", "known_error": "On compounds other than oxides and halides in our tests, it missed measured formation enthalpies by 0.06 eV per atom and volumes by 1.6% on average. Its competing phases and elements may have used any of our builds. Put on one zero, their energies agreed within 0.13 meV per atom in nine of ten, but about one magnetic run in fifty ended in another state."}, "notes": ["A learned potential took the relaxation's first steps, and DFT finished it. No distortion of lower symmetry was looked for, except any that an order of spins or orbitals brings, so the crystal may be unstable against one.", "The hull is built from a list of measured and predicted phases of these elements, in the same method. Most of those were relaxed by a learned potential and then loosely by DFT, which in a few left the potential's cell as it was.", "A label such as La1 counts that element's sites, in the structure's order.", "The formation energy is relative to double hcp La, diamond Ge and orthorhombic S₈.", "Our list of phases has no other structure of this formula, so none was compared.", "The gap in r²SCAN is typically 20 to 30% too narrow, by our tests."], "values": {"formation_energy_eV_per_atom": -1.809, "energy_above_hull_meV_per_atom": 4, "cohesive_energy_eV_per_atom": 5.14, "band_gap_eV": 1.5, "gap_is_direct": false, "least_direct_gap_eV": 1.7, "density_g_per_cm3": 4.51, "volume_Å3_per_atom": 24.0, "magnetic_order": "none", "dimensions_of_bonding": 3, "is_polar": true, "nearest_neighbours_Å": {"Ge–S": 2.18, "La–S": 2.91}, "neighbours": {"La1 and La2": "8 S at 2.91 to 3.18 Å", "Ge1 and Ge2": "4 S at 2.18 to 2.23 Å [GeS₄ tetrahedron, angles 105 to 113°]", "Ge3": "6 S (3 at 2.66 and 3 at 2.78 Å) [GeS₆ octahedron, angles 84 to 96°]", "S1, S2, S3 and S4": "1 Ge at 2.18 to 2.23 Å and 3 La at 2.93 to 3.12 Å", "S5 and S6": "1 Ge at 2.66 to 2.78 Å and 4 La at 2.91 to 3.18 Å"}, "shortest_distances_of_other_pairs_Å": {"La–Ge": 3.58}, "lowest_mixture_of_other_formulas": [{"formula": "La2GeS5", "space_group": "P2_1/c", "share_of_atoms": 0.87, "formation_energy_eV_per_atom": -1.771, "structure_is_from": "the Materials Project"}, {"formula": "La2S3", "space_group": "Pnma", "share_of_atoms": 0.109, "formation_energy_eV_per_atom": -2.517, "structure_is_from": "the Materials Project"}, {"formula": "Ge", "share_of_atoms": 0.022}], "energy_above_that_mixture_meV_per_atom": 4}, "measured": ["Measured on La6Ge3S14 (Dy6Ge2.5S14 type, P63): density 4.6 g/cm³ (X-ray density)."], "structure": {"cell": {"a": 10.438, "c": 5.851}, "sites": [["La", "3d", 0.0226, 0.4564, 0], ["La", "3d", 0.3071, 0.2085, 0.5097], ["Ge", "1a", 0, 0, 0.0945], ["Ge", "1b", "1/3", "2/3", 0.5842], ["Ge", "1c", "2/3", "1/3", 0.2505], ["S", "1a", 0, 0, 0.7214], ["S", "1b", "1/3", "2/3", 0.212], ["S", "3d", 0.0772, 0.2235, 0.2429], ["S", "3d", 0.1879, 0.7442, 0.7357], ["S", "3d", 0.4109, 0.2463, 0.996], ["S", "3d", 0.5046, 0.0837, 0.4834]], "relaxed_in": "r²SCAN", "before_relaxation": {"source": "a calculated one from the Alexandria database", "space_group": "P3", "cell": {"a": 10.452, "c": 5.848}, "sites": [["La", "3d", 0.0234, 0.4562, 0], ["La", "3d", 0.3085, 0.2094, 0.508], ["Ge", "1a", 0, 0, 0.0927], ["Ge", "1b", "1/3", "2/3", 0.5836], ["Ge", "1c", "2/3", "1/3", 0.2437], ["S", "1a", 0, 0, 0.7163], ["S", "1b", "1/3", "2/3", 0.208], ["S", "3d", 0.0771, 0.2246, 0.2445], ["S", "3d", 0.1859, 0.7433, 0.7382], ["S", "3d", 0.4123, 0.2472, 0.9964], ["S", "3d", 0.5026, 0.0813, 0.4835]]}}, "notes_on_the_results": {"notes": ["Through its 8 S, each La shares faces with 2 La and 1 Ge, edges with 4 La and 1 Ge, and corners with 6 La and 3 Ge. Through their 4 S, Ge1 and Ge2 each share edges with 3 La, and corners with 6 La. Through its 6 S, Ge3 shares faces with 6 La, and corners with 6 La.", "The relaxed crystal is itself among the listed phases, one built by analogy with a form of Pr₆Ge₃S₁₄.", "No moments survive from a start with parallel spins.", "The band gap is indirect, from a point near k = (0.31, 0.31, 0.47) to a point near k = (0.63, −0.31, 0.01). The least direct gap lies at a point near k = (0.32, 0.31, 0.49). Here k is in the reciprocal axes of the conventional cell."]}, "run_times": {"relaxation_and_ground_state": ["The learned potential PET-MAD, first guess at the structure, which DFT may not use (23 atoms): 12 s on 4 vCPUs (AMD EPYC).", "r²SCAN single point (23 atoms, 24 k-points, spin-polarised): 50 s on 4 vCPUs (AMD EPYC).", "r²SCAN single point (23 atoms, 112 k-points): 15 s on 16 vCPUs (AMD EPYC).", "r²SCAN relaxation (23 atoms, 24 k-points, 8 steps): 22 s on 16 vCPUs (AMD EPYC).", "r²SCAN single point with band energies, 3 runs (23 atoms, 24 k-points): from 25 s (bands at 33 k-points) to 36 s (bands at 63 k-points) on 16 vCPUs (AMD EPYC), summing to 94 s.", "Together these used 39 vCPU-minutes."]}}